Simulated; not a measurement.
{"formula": "Tb2Pt7In16", "space_group": "Cmmm", "property": "relaxed structure and formation energy", "method": {"name": "r²SCAN", "program": "our DFT code", "known_error": "On compounds of trivalent lanthanides with 4f in the core in our tests, it missed measured volumes by 1.5% and five formation enthalpies by 0.1 eV per atom on average. Its competing phases and elements may have used any of our builds. Put on one zero, their energies agreed within 0.13 meV per atom in nine of ten, but about one magnetic run in fifty ended in another state."}, "notes": ["A learned potential took the relaxation's first steps, and DFT finished it. No distortion of lower symmetry was looked for, except any that an order of spins or orbitals brings, so the crystal may be unstable against one.", "The values with spin–orbit coupling rest on a further run, with no atom moved. All the others leave it out. In our tests on six compounds, our DFT code and VASP differed by 0.01 eV per atom on average in the coupling's effect on the formation energy. The coupling's change in the states at the Fermi level is from a coarse mesh of k-points, which in our tests left it up to 0.06 per eV per atom off.", "The hull is built from a list of measured and predicted phases of these elements, in the same method. Most of those were relaxed by a learned potential and then loosely by DFT, which in a few left the potential's cell as it was.", "The states at the Fermi level are averaged over about 0.1 eV.", "A label such as Pt1 counts that element's sites, in the structure's order.", "Our list of phases has no other structure of this formula, so none was compared.", "Tb is calculated as trivalent, with its 4f electrons held in the core, so their moment and levels are left out. Its PAW file is pslibrary's, regenerated with an added f projector that was set by agreement with VASP.", "Holding 4f in the core leaves false steps in formation energy from one lanthanide to the next. The energy above the hull mostly cancels these steps. A frozen 4f shell overstates the lanthanides' contraction.", "Its values with spin–orbit coupling are our DFT code's without it, plus the changes that VASP finds in r²SCAN, since our DFT code can't add it with our PAW files that hold 4f electrons in the core."], "values": {"formation_energy_eV_per_atom": -0.656, "energy_above_hull_meV_per_atom": 12, "band_gap_eV": 0.0, "states_at_fermi_level_per_eV_per_atom": 0.4, "unenhanced_sommerfeld_coefficient_mJ_per_K2_per_mol_of_atoms": 0.95, "density_g_per_cm3": 10.76, "volume_Å3_per_atom": 21.74, "magnetic_order_without_4f_moments": "none", "formation_energy_with_spin_orbit_eV_per_atom": -0.643, "band_gap_with_spin_orbit_eV": 0.0, "states_at_fermi_level_with_spin_orbit_per_eV_per_atom": 0.39, "dimensions_of_bonding": 3, "is_polar": false, "nearest_neighbours_Å": {"Pt–In": 2.73, "Tb–Pt": 3.19}, "neighbours": {"Tb": "4 Pt at 3.19 Å and 10 In at 3.27 to 3.37 Å", "Pt1 and Pt2": "8 In at 2.73 to 2.78 Å [cube]", "Pt3": "7 In at 2.75 to 2.86 Å and 2 Tb at 3.19 Å", "In1": "4 Pt (2 at 2.73 and 2 at 2.81 Å), 5 In (4 at 3.18 and 1 at 3.22 Å) and 2 Tb at 3.27 Å", "In2": "2 Pt at 2.83 Å, 5 In (1 at 2.94 and 4 at 3.23 Å) and 4 Tb at 3.37 Å", "In3": "3 Pt (1 at 2.73 and 2 at 2.75 Å), 6 In at 3.02 to 3.23 Å and 1 Tb at 3.33 Å", "In4": "4 Pt (1 at 2.75, 1 at 2.78 and 2 at 2.83 Å), 6 In at 3.13 to 3.18 Å and 1 Tb at 3.34 Å", "In5": "3 Pt (2 at 2.76 and 1 at 2.86 Å) and 6 In at 3.00 to 3.30 Å"}, "lowest_mixture_of_other_formulas": [{"formula": "PtIn2", "space_group": "Fm-3m", "share_of_atoms": 0.48, "formation_energy_eV_per_atom": -0.608, "structure_is_from": "the Materials Project"}, {"formula": "TbPt2In7", "space_group": "I4/mmm", "share_of_atoms": 0.4, "formation_energy_eV_per_atom": -0.597, "structure_is_by_analogy": true}, {"formula": "TbPtIn", "space_group": "P-62m", "share_of_atoms": 0.12, "formation_energy_eV_per_atom": -1.142, "structure_is_from": "the Materials Project"}], "energy_above_that_mixture_meV_per_atom": 12}, "structure": {"cell": {"a": 12.192, "b": 20.182, "c": 4.418}, "sites": [["Tb", "4g", 0.33, 0, 0], ["Pt", "2a", 0, 0, 0], ["Pt", "4i", 0, 0.2246, 0], ["Pt", "8q", 0.2245, 0.3911, 0.5], ["In", "4h", 0.1321, 0, 0.5], ["In", "4j", 0, 0.4271, 0.5], ["In", "8p", 0.1239, 0.3376, 0], ["In", "8p", 0.1299, 0.1131, 0], ["In", "8q", 0.1354, 0.2227, 0.5]], "relaxed_in": "r²SCAN", "before_relaxation": {"source": "a calculated one from the Materials Project", "space_group": "Cmmm", "cell": {"a": 12.36, "b": 20.272, "c": 4.466}, "sites": [["Tb", "4g", 0.3312, 0, 0], ["Pt", "2a", 0, 0, 0], ["Pt", "4i", 0, 0.2243, 0], ["Pt", "8q", 0.2245, 0.3911, 0.5], ["In", "4h", 0.1322, 0, 0.5], ["In", "4j", 0, 0.4269, 0.5], ["In", "8p", 0.1244, 0.3372, 0], ["In", "8p", 0.1303, 0.1132, 0], ["In", "8q", 0.1352, 0.2235, 0.5]]}}, "notes_on_the_results": {"notes": ["The formation energy is relative to hcp Tb (taken without spin, though weak 5d moments would lower that metal by about 20 meV per atom in r²SCAN with 4f frozen), fcc Pt and tetragonal In.", "The relaxed crystal is itself among the listed phases, one from the Materials Project, and the Materials Project or the COD lists a sample in its space group.", "No lower state came from starting with parallel spins."]}, "run_times": {"relaxation_and_ground_state": ["The learned potential PET-OMat, first guess at the structure, which DFT may not use (25 atoms): 8 s on 4 vCPUs (AMD EPYC).", "Our DFT code, r²SCAN single point (25 atoms, 24 k-points, spin-polarised): 41 s on 4 vCPUs (AMD EPYC).", "Our DFT code, r²SCAN single point, 4 runs (25 atoms): from 8 s (72 k-points, light settings) to 24 s (180 k-points) on 16 vCPUs (AMD EPYC), summing to 67 s.", "Our DFT code, r²SCAN relaxation, 2 runs (25 atoms): 17 s (90 k-points, 5 steps) and 38 s (180 k-points, 4 steps) on 16 vCPUs (AMD EPYC).", "Our DFT code, r²SCAN single point with band energies (25 atoms, 80 k-points, bands at 93 k-points): 38 s on 16 vCPUs (AMD EPYC)."]}}